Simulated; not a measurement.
{"formula": "C12H11F3N6", "space_group": "P-1", "property": "effective masses", "method": {"name": "r²SCAN+rVV10 without spin–orbit coupling or phonons, as the bare bands' conductivity masses, averaged over each edge's carriers at 300 K", "program": "The DFT code and BoltzTraP2 26.3.1"}, "notes": ["A carrier's mass is the harmonic mean over directions.", "The distance to the next band is the least at one k-point, among the states within 0.1 eV of the edge.", "A density-of-states mass gives the effective density of states at 300 K, and can lie under the conductivity mass where a band isn't parabolic.", "Values are capped at 50 mₑ. A heavier mass is only rough, and the interpolation's noise can make it far too light.", "Coordinates of k are in the reciprocal axes of the conventional cell.", "The remaining notes are on the crystal's structure and ground state.", "In a crystal of molecules, the gap in r²SCAN+rVV10 was typically 35 to 45% narrower than by G₀W₀ in our tests."], "values": {"electron_mass_mₑ": 15, "electron_masses_by_direction_mₑ": {"at 7° from c": 5.9, "at 8° from a": 46, "at 6° from the normal to the ac plane": "over 50"}, "electron_density_of_states_mass_mₑ": 13, "effective_density_of_conduction_states_at_300_K_per_cm3": 1.2e+21, "conduction_bottom_at": "zone-boundary point k = (0.5, 0, 0)", "distance_to_the_next_conduction_band_eV": 0.01, "hole_mass_mₑ": "over 50", "hole_masses_by_direction_mₑ": {"at 5° from a": 32, "at 4° from the normal to the ab plane": "over 50", "at 8° from the normal to the ac plane": "over 50"}, "hole_density_of_states_mass_mₑ": 19, "effective_density_of_valence_states_at_300_K_per_cm3": 2.1e+21, "valence_top_at": "Γ", "distance_to_the_next_valence_band_eV": 0.0}, "structure": {"cell": {"a": 8.33, "b": 8.706, "c": 10.106, "alpha": 87, "beta": 78.03, "gamma": 67.63}, "sites": [["C", "2i", 0.0145, 0.2272, 0.1857], ["C", "2i", 0.0189, 0.2275, 0.3244], ["C", "2i", 0.072, 0.1475, 0.76], ["C", "2i", 0.1082, 0.3058, 0.7451], ["C", "2i", 0.1002, 0.662, 0.5703], ["C", "2i", 0.1089, 0.6607, 0.885], ["C", "2i", 0.2345, 0.0218, 0.2247], ["C", "2i", 0.3192, 0.9092, 0.8276], ["C", "2i", 0.3258, 0.9282, 0.6079], ["C", "2i", 0.3918, 0.8618, 0.2013], ["C", "2i", 0.413, 0.346, 0.1682], ["C", "2i", 0.4676, 0.7918, 0.628], ["H", "2i", 0.0071, 0.8589, 0.3115], ["H", "2i", 0.018, 0.5882, 0.2371], ["H", "2i", 0.0014, 0.1383, 0.8618], ["H", "2i", 0.18, 0.3135, 0.6433], ["H", "2i", 0.1842, 0.3137, 0.8184], ["H", "2i", 0.2775, 0.9394, 0.9348], ["H", "2i", 0.2788, 0.9807, 0.5174], ["H", "2i", 0.3273, 0.2963, 0.1325], ["H", "2i", 0.3352, 0.4472, 0.2415], ["H", "2i", 0.4298, 0.3016, 0.4409], ["H", "2i", 0.4851, 0.3902, 0.0827], ["N", "2i", 0.154, 0.0936, 0.1231], ["N", "2i", 0.1613, 0.0945, 0.3475], ["N", "2i", 0.1982, 0.5726, 0.4829], ["N", "2i", 0.2107, 0.5699, 0.9436], ["N", "2i", 0.2356, -0.0014, 0.7336], ["N", "2i", 0.461, 0.7826, 0.7652], ["F", "2i", 0.3479, 0.7346, 0.1727], ["F", "2i", 0.4677, 0.8205, 0.3093], ["F", "2i", 0.4834, 0.1313, 0.9054]], "relaxed_in": "r²SCAN+rVV10", "starting_structure": "a measured one from the Crystallography Open Database"}, "ground_state": {"method": "r²SCAN+rVV10", "program": "dft", "energy_above_hull_meV_per_atom": 324, "magnetic_order": "none"}, "notes_on_the_results": {"notes": ["The conduction band comes within 0.02 eV of its bottom at Γ too.", "Electrons, whose edge lies at the zone-boundary point k = (0.5, 0, 0): 5.89 mₑ at 7° from c, 46.0 at 8° from a and 130 at 6° from the normal to the ac plane, with a harmonic mean of 15.0. Their band comes within 0.02 eV of that edge at Γ, where the gap counts as direct. Their density-of-states mass, with all bands and valleys, is 13.2 mₑ. At the edge's own wavevector, the next band lies 0.21 eV higher. Among the states within 0.1 eV of the edge, that vertical distance falls to about 0.01 eV.", "Holes, whose edge lies at Γ: 31.9 mₑ at 5° from a, 96 at 4° from the normal to the ab plane and 200 at 8° from the normal to the ac plane, with a harmonic mean of 64. Their density-of-states mass, with all bands and valleys, is 19.1 mₑ. At the edge's own wavevector, the next band lies 0.05 eV lower. Among the states within 0.1 eV of the edge, that vertical distance falls to zero.", "The remaining notes are on the crystal's structure and ground state.", "Its volume ends 6% smaller than in the measured structure from which it began. The calculation leaves out thermal and zero-point expansion."], "on_the_method": {"known_error": "We have no test on crystals of molecules or on bands as narrow as its electrons' and holes', whose masses depend strongly on the functional, and whose real carriers often hop as small polarons."}}, "run_times": {"this_property": ["r²SCAN+rVV10 single point with band energies, 6 runs (64 atoms, 18 k-points): from 11 s (bands at 2 k-points) to 93 s (bands at 320 k-points) on 16 vCPUs, summing to 4.2 min.", "BoltzTraP2, band interpolation and Boltzmann transport (64 atoms, 6 bands, 354 irreducible k-points): 5 s on 4 vCPUs (Intel Xeon).", "Together these used 68 vCPU-minutes."]}}